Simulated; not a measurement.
{"formula": "Cs3Cu2Br5", "space_group": "Pnma", "property": "spin–orbit splittings at the band edges", "method": {"name": "r²SCAN with spin–orbit coupling", "program": "dft", "known_error": "In our tests on 11 semiconductors with no atom heavier than tellurium, r²SCAN's split-off energies were typically 5% under the measured ones (in Carrier and Wei, arXiv:cond-mat/0403409), while its gaps are usually too narrow, and its spin splittings have had only one test against measurement (Sakano et al., arXiv:1205.3005)."}, "notes": ["The bands, and so the gap, were made self-consistent with spin–orbit coupling, with no atom moved.", "The crystal has an inversion, which with time reversal keeps every level twofold, so no band's spins are split.", "Coordinates of k are in the reciprocal axes of the conventional cell.", "The remaining notes are on the crystal's structure and ground state.", "r²SCAN+rVV10 puts Cu's and Ag's filled d levels too high, so such a compound's gap is typically 1 to 2 eV too narrow, and can close."], "structure": {"cell": {"a": 9.516, "b": 10.893, "c": 13.347}, "sites": [["Cs", "4c", 0.0941, 0.25, 0.0505], ["Cs", "8d", 0.0464, 0.5111, 0.321], ["Cu", "4c", 0.207, 0.25, 0.4508], ["Cu", "4c", 0.2548, 0.25, 0.6316], ["Br", "4c", 0.1671, 0.25, 0.7948], ["Br", "4c", 0.2972, 0.25, 0.285], ["Br", "4c", 0.4628, 0.25, 0.0113], ["Br", "8d", 0.1926, 0.561, 0.0503]], "relaxed_in": "r²SCAN+rVV10", "starting_structure": "a measured one from the Crystallography Open Database"}, "values": {"r²SCAN_gap_without_the_coupling_eV": 2.76, "r²SCAN_gap_with_the_coupling_eV": 2.74, "valence_top_at": "zone-boundary point k = (0.5, 0, 0.5)", "conduction_bottom_at": "Γ", "valence_spin_splitting_meV": 0, "valence_spin_splitting_coefficient_α_eV_Å": 0, "conduction_spin_splitting_meV": 0, "conduction_spin_splitting_coefficient_α_eV_Å": 0}, "ground_state": {"method": "r²SCAN+rVV10", "program": "dft", "energy_above_hull_meV_per_atom": 0, "magnetic_order": "none"}, "notes_on_the_results": {"notes": ["Without the coupling, neither edge is a threefold level that lies clear of the other bands, so no split-off energy is given."]}, "run_times": {"this_property": ["r²SCAN single point (40 atoms, 8 k-points): 29 s on 4 vCPUs (AMD EPYC).", "r²SCAN single point (40 atoms, 36 k-points): 21 s on 16 vCPUs (AMD EPYC).", "r²SCAN single point with band energies, 2 runs (40 atoms, 8 k-points): 25 s (bands at 20 k-points) and 62 s (bands at 53 k-points) on 16 vCPUs (AMD EPYC).", "r²SCAN+SOC single point with band energies (40 atoms, 8 k-points, with a search for the band edges over many further k-points): 68 s on 16 vCPUs (AMD EPYC).", "Together these used 49 vCPU-minutes."]}}